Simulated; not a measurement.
{"formula": "ThRh2", "space_group": "P6_3/mmc", "property": "optical response and colour of a metal", "method": {"name": "r²SCAN", "program": "dft", "known_error": "In our tests on 21 metals, its reflectance near 633 nm missed the measured one by 4 percentage points in the median, but by 19 to 28 in copper, TiN and AuAl₂, and in an earlier test by 38 in VN."}, "notes": ["The spectrum is that of independent particles, without local fields or spin–orbit coupling. The free electrons' damping isn't calculated, but taken as 0.1 eV. The transitions between bands are smeared by 0.1 eV, and their lifetimes, which would smooth peaks and dips, are left out.", "A reflectance is a flat surface's at normal incidence, and the colour is that of its mirror reflection in daylight. They and ε are means over polarisations. The film is free-standing and has that mean ε, and the sunlight is AM1.5G. The sphere is far smaller than the wavelength, and a value for a range is a mean over photon energy. The dip is the lowest clear local minimum from 390 to 750 nm, and its place is only rough.", "The lowest plasmon is taken as the first energy at which ε₁ rises through zero with an ε₂ under 2, or under 5 if that zero is sharp. The strongest peak of energy loss can lie far higher. Over 8 eV ε₁ often grazes zero, so the plasmon can be many eV wide, and another zero could have counted. Its energy hasn't been tested against measurement."], "values": {"unscreened_plasma_energy_of_free_electrons_eV": 2.48, "least_unscreened_plasma_energy_over_polarisations_eV": 1.92, "polarisation_of_plasmon_and_onset": "across c", "lowest_plasmon_eV": 12.99, "interband_onset_eV": null, "reflectance_percent": {"450 nm": 56, "550 nm": 54, "633 nm": 57, "650 nm": 57}, "permittivity_at_633_nm": {"ε1": 12, "ε2": 31}, "dip_in_reflectance": {"wavelength_nm": 520, "reflectance_percent": 52}, "interband_ε2": {"0.5 eV": 40, "0.75 eV": 31, "1 eV": 23, "1.25 eV": 19, "1.5 eV": 26, "2 eV": 30, "3 eV": 20, "5 eV": 14}, "colour_CIELAB": {"L*": 79, "a*": 3, "b*": -1, "C*": 3}, "sunlight_absorbed_by_an_opaque_piece_percent": 46, "daylight_through_a_10_nm_film_percent": 16, "width_of_hyperbolic_range_eV": 0.0, "absorption_of_a_small_sphere_in_water_um2_per_um3": {"400 to 700 nm": 8.9, "700 to 1350 nm": 2.8}, "mean_interband_ε2_from_800_to_2500_nm": 27}, "structure": {"cell": {"a": 4.704, "c": 5.926}, "sites": [["Th", "2c", "1/3", "2/3", 0.25], ["Rh", "2a", 0, 0, 0], ["Rh", "2d", "1/3", "2/3", 0.75]], "relaxed_in": "r²SCAN", "starting_structure": "a measured one from the Crystallography Open Database"}, "ground_state": {"method": "r²SCAN", "program": "dft", "energy_above_hull_meV_per_atom": 16, "magnetic_order": "none"}, "notes_on_the_results": {"notes": ["The free electrons' plasma energy is 2.48 eV (2.7 across c and 1.9 along c). The plasmon is given for light polarised across c, where the crystal conducts best. That polarisation's ε₁ first rises through zero at 0.30 eV, but with an ε₂ of 54 that is too damped to count as a plasmon. The lowest zero that is sharp, or has little loss, is the plasmon at 12.99 eV.", "Up to 8 eV, the mean ε₂ of the transitions between bands has local peaks of 40 at 0.6 eV and 33 at 1.9 eV. For light polarised across c, the ε₂ of the transitions between bands is already over 1 at 0.3 eV, the lowest energy that is looked at, so no onset is given. A clear window, in which it stays under 1 just above the plasmon, is looked for only where the plasmon lies under 5 eV.", "At 633 nm, depending on the polarisation, it reflects 58% across c and 55% along c, a contrast of 3 points.", "The absorption of a small sphere of it in water has no strong, clear peak between 0.5 and 5 eV, but rises to 40 μm² per μm³ by 5 eV. The sphere's plasmon needs ε₁ near −3.5 and a small ε₂.", "From 3.77 eV to 4.62 eV, ε₁ is negative for one polarisation and positive for another, and that is the widest of several such stretches. But to count as hyperbolic it has to be larger in size than ε₂ in both, and no such range is 0.05 eV wide. Within that stretch it comes nearest at 4.00 eV, where ε is −1.9 + 17i across c and 3.2 + 15i along c."]}, "run_times": {"this_property": ["r²SCAN single point with independent-particle optics (6 atoms, 648 k-points, 78 empty bands): 14 min on 4 vCPUs (AMD EPYC)."]}}